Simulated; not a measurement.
{"formula": "SrBi2O6", "space_group": "P-31m", "property": "relaxed structure and ground state", "method": {"name": "r²SCANh", "program": "dft", "in_general": "The crystal is relaxed with density functional theory in a plane-wave PAW code, using r²SCANh, a hybrid of r²SCAN with a tenth of exact exchange, with spin. DFT starts from a learned potential's guess (PET-MAD or PET-OMat) where that lies near the starting structure, and from the starting structure too where the guess goes far. A few collinear magnetic orders are tried wherever a moment survives, and the relaxation keeps the starting symmetry unless such an order lowers it. All this is at 0 K, for perfectly ordered crystals, without zero-point energy, spin–orbit coupling, a Hubbard U or long-range dispersion forces. Here r²SCAN relaxes each crystal first and searches its magnetic orders. r²SCANh then relaxes it again on a coarser k-mesh, and its energy is corrected to the usual mesh by the change that r²SCAN shows between the two. That leaves an error of about 2 meV per atom in an insulator, and up to 20 in a metal. Where both functionals give a crystal no moments and a gap of over 0.15 eV, and r²SCAN shows that the coarser mesh displaces its structure, that is corrected in the same way."}, "values": {"volume_Å3_per_atom": 15.85, "density_g_per_cm3": 7.0, "formation_energy_eV_per_atom": -1.454, "band_gap_eV": 2.67, "least_direct_gap_eV": 2.85, "magnetic_order": "none"}, "structure": {"cell": {"a": 5.544, "c": 5.359}, "sites": [["Sr", "1a", 0, 0, 0], ["Bi", "2d", "1/3", "2/3", 0.5], ["O", "6k", 0.3709, 0, 0.2847]], "relaxed_in": "r²SCANh", "starting_structure": "a measured one from the Crystallography Open Database", "before_relaxation": {"space_group": "P-31m", "cell": {"a": 5.541, "c": 5.34}, "sites": [["Sr", "1a", 0, 0, 0], ["Bi", "2d", "1/3", "2/3", 0.5], ["O", "6k", 0.3722, 0, 0.2764]]}}, "measured": ["Measured at an unlisted temperature: a = 5.541 Å and c = 5.340 Å (Kumada et al., Journal of Asian Ceramic Societies 2, 150, 2014; COD 1544910). The relaxed volume is 0.5% larger. In the measured cell, the relaxed fractional coordinates put every atom within 0.05 Å of its measured place."], "notes_on_the_results": {"notes": ["Relaxed SrBi₂O₆: space group P-31m, 9 atoms in the primitive cell, 15.85 Å³ per atom, 7.00 g/cm³", "Neighbours: Sr has 6 O at 2.56 Å [SrO₆ octahedron]. Bi has 6 O at 2.10 Å [BiO₆ octahedron, angles 81 to 95°]. O has 2 Bi at 2.10 Å (99° apart) and 1 Sr at 2.56 Å. The shortest Bi–Bi distance is 3.20 Å.", "Formation energy: −1.454 eV per atom, from fcc Sr (space group Fm-3m, ferromagnetic in the lowest state that our search found in r²SCANh, unlike the real metal; the moments lower it by about 15 meV per atom), rhombohedral Bi (space group R-3m) and O₂ molecules.", "Magnetism: no moments.", "r²SCAN had relaxed the crystal to 16.04 Å³ per atom.", "Band gap (r²SCANh): 2.67 eV, indirect, from a point near k = (0.33, 0.33, 0.23) to Γ. The least direct gap is 2.85 eV, at Γ. On this structure r²SCAN's gap is 1.89 eV, and its least direct gap is 2.12 eV. Here k is in the reciprocal axes of the conventional cell."]}, "run_times": {"this_calculation": ["r²SCAN single point, 4 runs (9 atoms): from 6 s (80 k-points, spin-polarised) to 10 s (7×7×7 k-mesh) on 4 vCPUs, summing to 29 s.", "r²SCAN relaxation (9 atoms, 80 k-points, 4 steps): 18 s on 4 vCPUs (AMD EPYC 7R43).", "r²SCANh relaxation (9 atoms, 4×4×4 k-mesh, 6 steps): 22 s on 16 vCPUs (AMD EPYC).", "r²SCAN single point with band energies, 3 runs (9 atoms, 80 k-points): from 4 s (bands at 21 k-points) to 20 s (bands at 66 k-points) on 4 vCPUs, summing to 29 s.", "r²SCANh single point with band energies (9 atoms, 80 k-points, bands at 1 k-point): 18 s on 16 vCPUs (AMD EPYC).", "Together these used 16 vCPU-minutes."]}}